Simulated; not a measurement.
{"formula": "BeO", "space_group": "P6_3mc", "property": "a dopant's or impurity's charge states, levels and formation energy", "of": {"defect": "Cl on O's site"}, "series": ["Guests on O's site in BeO (P6_3mc)", "Cl on O's site in different crystals"], "results": {"r²SCAN": {"method": {"name": "r²SCAN supercell at one k-point, searched from several starting structures in PBEsol, corrected for its size, and set against HSE06's band edges, with the energies of the states that are stable or nearly so from a larger supercell of 224 atoms", "program": "VASP 6.6.1 for the supercells and the alignment of the band edges, and our DFT code for the host's permittivities, gap in HSE06 and competing phases, with our own scripts for the search, the relaxations and the size correction", "known_error": "As it's run here, 16 levels of single donors were 0.12 eV from measured ones on average, or 39% of their mean depth. It gave no value for 4 more, which may be the harder ones. The tests of the method as it's run here weren't blind: the calculation, and our rules for which values count, were refined after results on those cases had been seen, though nothing was fitted to them. With earlier builds and no larger supercell, a blind test missed our pass mark on 20 donors, whose depths were 0.15 eV from measured ones on average (75% of the mean depth). Formation energies were checked only for 8 interstitial 3d metals in Si, and were 0.43 eV (16%) from measured ones on average, and mostly too low.", "formation_energies": "They are VASP's, all lowered by 0.14 eV, which is our DFT code's difference from it on single points at a charge of +1, each with its own elements. That is because VASP's PAW files here are lighter."}, "values": {"host_band_gap_in_HSE06_eV": 9.56, "stable_charges": [1, 0, -1], "transition_levels": [{"charges": "+1/0", "above_valence_band_eV": 8.46, "below_conduction_band_eV": 1.11}, {"charges": "0/-1", "above_valence_band_eV": 8.48, "below_conduction_band_eV": 1.09}], "formation_energy_with_fermi_level_at_valence_band_top_eV": {"+1": -1.99, "0": 6.47, "-1": 14.95}, "formation_energy_with_fermi_level_in_mid_gap_eV": 2.8, "growth_for_these_energies": {"favours_the_defect": "most", "chemical_potentials_from_elements_at_0_K_eV": {"Cl": -2.47, "O": -5.95}, "in_equilibrium_with": ["elemental Be", "solid BeCl₂ from the Materials Project"]}, "unpaired_electrons": {"+1": 0, "0": 1, "-1": 0}, "capture_of_a_carrier": {"charge_before": 0, "captures": "hole", "zero_phonon_line_eV": 8.46, "relaxation_energy_eV": 2.57, "mean_phonon_energy_meV": 103, "huang_rhys_factor": 24.9, "classical_barrier_to_nonradiative_capture_eV": 3.36, "emission_peak_if_radiative_eV": 5.88, "emission_width_at_300_K_eV": 1.24}}, "bader_charges": {"method": "Bader's partition of r²SCAN's density in our DFT code, on VASP's structures and spins, in units of e. They are usually much smaller than formal charges.", "doubt": "For this defect, or for many in silicon, our DFT code warned of the partition, or left some electrons in basins without a nucleus. So all these charges may be far off.", "by_the_cell's_charge": {"+1": {"guest": -0.91, "atom_that_it_replaces": -1.76, "nearest_neighbours": [{"element": "Be", "count": 4, "mean_charge": 1.75, "in_the_perfect_crystal": 1.76}]}, "0": {"guest": -0.92, "atom_that_it_replaces": -1.76, "nearest_neighbours": [{"element": "Be", "count": 4, "mean_charge": 1.61, "in_the_perfect_crystal": 1.76}]}, "−1": {"guest": -0.93, "atom_that_it_replaces": -1.76, "nearest_neighbours": [{"element": "Be", "count": 4, "mean_charge": 1.72, "in_the_perfect_crystal": 1.76}]}}}, "second_code": {"method": "Our DFT code repeated the stable states in r²SCAN as single points on VASP's structures and spins, with its own PAW files and its own energies of the elements. It then searched each for a lower electronic state, with the spin free and the atoms held. The structures, the band edges, any change in a larger supercell and any hydrogen-like estimate are taken from the first calculation, so those aren't checked.", "levels_above_valence_band": {"(+1/0)": {"VASP_eV": 8.46, "dft_eV": 8.46, "difference_as_percent_of_the_gap": 0.1}, "(0/−1)": {"VASP_eV": 8.48, "dft_eV": 8.44, "difference_as_percent_of_the_gap": -0.4}}, "formation_energy_from_the_elements_in_mid_gap": {"VASP_eV": 6.41, "dft_eV": 6.28, "difference_as_percent": -2.1}, "search_by_charge": {"+1": "It found no state more than 0.05 eV lower.", "0": "It found no state more than 0.05 eV lower.", "−1": "It found no state more than 0.05 eV lower."}}, "g0w0": {"method": "Our DFT code ran G₀W₀ from r²SCAN, without spin–orbit coupling, on the host's own cell, with a k-mesh of 5×5×3, and on the defect's closed shells, with the supercell's 104 sites and one k-point. A closed shell's quasiparticle gives the level with the atoms held, and our own code corrects that for the cell's size, taking its charge as a point. VASP's energy of the relaxation that follows is added where an electron leaves, and subtracted where one arrives. A level that takes several electrons at once is the mean of its steps. These levels weren't converged in the cell's size or checked against measurements, and a d or f level can depend strongly on the functional from which G₀W₀ starts.", "host's_gap_eV": 11.27, "levels": {"(0/−1)": {"r²SCAN's_level_as_percent_of_HSE06's_gap": 89, "G₀W₀'s_level_above_its_valence_band_eV": 9.23, "as_percent_of_its_gap": 82, "steps": [{"from_charge": -1, "to_charge": 0, "G₀W₀'s_level_with_the_atoms_held_eV": 7.17, "r²SCAN's_relaxation_energy_eV": 2.13, "change_in_a_larger_supercell_eV": -0.07}]}}}}, "HSE06": {"method": {"name": "HSE06 supercell at one k-point, with the atoms relaxed from where r²SCAN left them after a search in PBEsol, and corrected for its size, with r²SCAN's changes of energy in a larger supercell of 224 atoms", "program": "Our DFT code, after the semilocal runs in VASP 6.6.1, with our own scripts for the search, the relaxations and the size correction", "known_error": "As it's run here, 19 levels of single donors were 0.10 eV from measured ones on average, or 32% of their mean depth. It gave no value for 1 more, which may be the harder ones. The tests of the method as it's run here weren't blind: the calculation, and our rules for which values count, were refined after results on those cases had been seen, though nothing was fitted to them. With an earlier build of VASP, no larger supercell and the atoms held, a blind test missed our pass mark on 20 donors, whose depths were 0.13 eV from measured ones on average (59% of the mean depth)."}, "values": {"host_band_gap_eV": 9.56, "stable_charges": [1, -1], "transition_levels": [{"charges": "+1/-1", "above_valence_band_eV": 8.28, "below_conduction_band_eV": 1.28}]}}, "DD-RSH-CAM": {"method": {"name": "DD-RSH-CAM supercell at one k-point, with the atoms relaxed from where r²SCAN left them after a search in PBEsol, and corrected for its size, with r²SCAN's changes of energy in a larger supercell of 224 atoms", "program": "Our DFT code, after the semilocal runs in VASP 6.6.1, with our own scripts for the search, the relaxations and the size correction", "known_error": "As it's run here, 20 levels of single donors were 0.15 eV from measured ones on average, or 50% of their mean depth, and mostly too deep. The tests of the method as it's run here weren't blind: the calculation, and our rules for which values count, were refined after results on those cases had been seen, though nothing was fitted to them. With an earlier build of VASP, no larger supercell and the atoms held, a blind test missed our pass mark on 17 donors, whose depths were 0.19 eV from measured ones on average (79% of the mean depth)."}, "values": {"host_band_gap_eV": 11.66, "stable_charges": [1, -1], "transition_levels": [{"charges": "+1/-1", "above_valence_band_eV": 9.8, "below_conduction_band_eV": 1.86}]}}}, "formation_energy_from_the_elements_in_mid_gap": {"about": "The guest comes from its element at 0 K, and any atom that it replaces returns to its own, so no compound limits their chemical potentials. The Fermi level is in the middle of HSE06's gap, and each method has its own lowest charge there. The elements have r²SCAN's structures and magnetic orders in each method, but for weak moments and moves worth under 0.05 eV, and any change that r²SCAN found in a larger supercell is added in each. Unless it's noted otherwise, the r²SCAN and rev-vdW-DF2 values are VASP's, shifted by our DFT code's difference from it on single points in r²SCAN. The HSE06 value comes from the same code and supercells as its levels, with no dispersion forces. The rev-vdW-DF2 value comes from single points in VASP on r²SCAN's structures and spins, at each charge within 0.5 eV of the lowest in r²SCAN. HSE06's and rev-vdW-DF2's formation energies haven't been checked against measurements.", "r²SCAN": {"program": "VASP, shifted towards our DFT code", "charge": 1, "energy_eV": 6.28}, "HSE06": {"program": "our DFT code", "charge": 1, "energy_eV": 6.21, "by_charge_with_fermi_level_at_valence_band_top_eV": {"+1": 1.43, "−1": 17.99}}, "rev-vdW-DF2": {"program": "VASP, shifted towards our DFT code", "charge": 1, "energy_eV": 6.27}, "agreement": {"on_the_sign": "they agree", "spread_eV": 0.07, "spread_as_percent_of_the_mean_size": 1}}, "explaining_quantities": {"about": "These are for the first supercell, and the charges that came out stable, except those whose energy is only an estimate. Each functional relaxes from the last one's structure, and stops once it's predicted to gain under 8 meV more (16 in r²SCAN, after its first step), so distances may be a few hundredths of an Å off its own minimum, or still the last one's. One k-point can split bonds that should be equal, by as much as 6% for a soft centre in a narrow gap, and so a splitting of that size doesn't show a real distortion. A guest's move off its site may be false too. Orbitals are Kohn–Sham ones at the supercell's one k-point, which misses the band edges, and count from that functional's own valence-band top with no correction for the cell's charge, so they aren't transition levels. The nearest atoms needn't all be bonded.", "host_band_edges_on_r²SCAN's_structure_with_the_mean_potentials_aligned": {"r²SCAN": {"valence_band_top_eV": 0.0, "conduction_band_bottom_eV": 8.57}, "HSE06": {"valence_band_top_eV": -0.89, "conduction_band_bottom_eV": 8.67}}, "host_static_permittivity_in_r²SCAN_principal_values": [6.7, 6.7, 7.5], "r²SCAN": {"moments_and_shares": "within VASP's atomic spheres", "nearest_atoms_of_the_replaced_atom_Å": {"Be": [1.64, 1.64, 1.64, 1.65]}, "by_charge": {"+1": {"no_atom_moved_in_this_functional": true, "nearest_atoms_Å": {"Be": [1.98, 1.98, 1.98, 2.02]}, "guest_off_its_site_Å": 0.04, "largest_move_of_a_host_atom_Å": 0.4, "the_cell's_moment_μB": 0, "highest_filled_orbital": {"eV": -0.22, "percent_on_the_guest": 2}, "lowest_empty_orbital": {"eV": 8.96, "percent_on_the_guest": 0}}, "0": {"nearest_atoms_Å": {"Be": [1.97, 2.01, 2.21]}, "guest_off_its_site_Å": 0.04, "largest_move_of_a_host_atom_Å": 0.6, "the_cell's_moment_μB": 1, "moment_on_the_guest_μB": 0.0, "highest_filled_orbital": {"eV": 6.28, "percent_on_the_guest": 1}, "lowest_empty_orbital": {"eV": 8.85, "percent_on_the_guest": 0}}, "-1": {"nearest_atoms_Å": {"Be": [2.0, 2.24]}, "guest_off_its_site_Å": 0.04, "largest_move_of_a_host_atom_Å": 0.62, "the_cell's_moment_μB": 0, "highest_filled_orbital": {"eV": 6.18, "percent_on_the_guest": 0}, "lowest_empty_orbital": {"eV": 9.14, "percent_on_the_guest": 0}}}}, "HSE06": {"moments_and_shares": "Hirshfeld's and Voronoi's, in our DFT code", "nearest_atoms_of_the_replaced_atom_Å": {"Be": [1.64, 1.64, 1.64, 1.65]}, "by_charge": {"+1": {"no_atom_moved_in_this_functional": true, "nearest_atoms_Å": {"Be": [1.98, 1.98, 1.98, 2.02]}, "guest_off_its_site_Å": 0.04, "largest_move_of_a_host_atom_Å": 0.4, "the_cell's_moment_μB": 0, "highest_filled_orbital": {"eV": -0.23, "percent_on_the_guest": 3}, "lowest_empty_orbital": {"eV": 9.95, "percent_on_the_guest": 2}}, "-1": {"nearest_atoms_Å": {"Be": [2.0, 2.22]}, "guest_off_its_site_Å": 0.04, "largest_move_of_a_host_atom_Å": 0.61, "the_cell's_moment_μB": 0, "highest_filled_orbital": {"eV": 6.5, "percent_on_the_guest": 1}, "lowest_empty_orbital": {"eV": 10.12, "percent_on_the_guest": 1}}}}, "DD-RSH-CAM": {"moments_and_shares": "Hirshfeld's and Voronoi's, in our DFT code", "nearest_atoms_of_the_replaced_atom_Å": {"Be": [1.64, 1.64, 1.64, 1.65]}, "by_charge": {"+1": {"nearest_atoms_Å": {"Be": [2.0, 2.0, 1.99, 2.05]}, "guest_off_its_site_Å": 0.02, "largest_move_of_a_host_atom_Å": 0.42, "the_cell's_moment_μB": 0, "highest_filled_orbital": {"eV": -0.24, "percent_on_the_guest": 6}, "lowest_empty_orbital": {"eV": 12.13, "percent_on_the_guest": 1}}, "-1": {"nearest_atoms_Å": {"Be": [1.97, 2.01, 2.22]}, "guest_off_its_site_Å": 0.03, "largest_move_of_a_host_atom_Å": 0.6, "the_cell's_moment_μB": 0, "highest_filled_orbital": {"eV": 7.05, "percent_on_the_guest": 1}, "lowest_empty_orbital": {"eV": 12.29, "percent_on_the_guest": 1}}}}}, "structure": {"host": {"relaxed_in": "r²SCAN", "relaxed_by": "our DFT code", "cell": {"a": 2.691, "c": 4.371}, "sites": [["Be", "2b", "1/3", "2/3", 0], ["O", "2b", "1/3", "2/3", 0.3777]], "starting_structure": "a measured one from the Crystallography Open Database"}, "defect_in_r²SCAN": {"supercell_vectors_Å": [[6.727, 6.991, 0.0], [-2.691, 9.321, 0.0], [4.036, 2.33, 8.741]], "the_16_nearest_atoms_from_the_guest_by_charge_Å": {"+1": [["Be", -1.61, -0.93, 0.68], ["Be", 1.61, -0.93, 0.68], ["Be", 0.0, 1.86, 0.68], ["Be", 0.0, 0.0, -2.02], ["O", 0.0, 1.59, -2.21], ["O", -1.38, -0.79, -2.21], ["O", 1.37, -0.8, -2.21], ["O", 1.36, 2.37, 0.04], ["O", 1.37, -2.37, 0.04], ["O", -2.74, 0.0, 0.04], ["O", 2.74, -0.02, 0.04], ["O", -1.36, 2.38, 0.04], ["O", -1.38, -2.37, 0.04], ["O", -1.38, -0.79, 2.25], ["O", 0.0, 1.59, 2.25], ["O", 1.37, -0.8, 2.26]], "0": [["Be", 0.02, 1.85, 0.64], ["Be", 1.63, -0.9, 0.64], ["Be", 0.03, 0.02, -2.01], ["Be", -1.82, -1.04, 0.72], ["O", -1.28, -2.37, -0.06], ["O", -2.7, 0.11, -0.06], ["O", -1.33, -0.76, 2.26], ["O", -1.34, -0.76, -2.26], ["Be", 0.03, 0.02, 2.73], ["O", 1.41, -0.77, 2.22], ["O", 1.37, 2.38, 0.01], ["O", 1.44, -2.34, 0.01], ["O", 0.03, 1.62, 2.22], ["O", 0.03, 1.6, -2.24], ["O", 1.41, -0.77, -2.24], ["O", -1.32, 2.42, 0.0]], "-1": [["Be", 0.02, 1.85, 0.63], ["Be", 1.63, -0.9, 0.63], ["Be", 0.02, 0.01, -2.0], ["Be", -1.83, -1.05, 0.74], ["O", -1.23, -2.38, -0.08], ["O", -2.68, 0.16, -0.09], ["O", -1.29, -0.73, 2.29], ["O", 1.36, 2.37, 0.0], ["O", -1.35, -0.77, -2.26], ["Be", 0.04, 0.04, 2.74], ["O", 1.43, -2.34, 0.0], ["O", 1.41, -0.77, 2.22], ["O", 1.4, -0.77, -2.24], ["O", 0.02, 1.6, -2.24], ["O", 0.03, 1.63, 2.22], ["O", -1.32, 2.43, 0.0]]}}}, "notes": {"on all the methods": ["Charges from +1 to −1 were calculated, in a supercell of 104 atoms whose images lie 9.7 Å apart. There, at one mean-value k-point, away from Γ, VASP relaxed 40 defect structures with PBEsol, and then, with r²SCAN, the best at each charge that the defect held. A relaxation stops, often at its first step in the second functional, once it is predicted to gain under 4 meV more in the first or 8 meV in the second (16 after its first step), and that gain is counted. One that runs out of steps may have up to 50 meV left. The size correction (after Kumagai and Oba) uses a static permittivity of 6.7 to 7.5 by axis. Of the structures in PBEsol, 28 began from random distortions, at charges of +1, 0 and −1. Where PBEsol left other forms near the best there, the lowest few were relaxed in r²SCAN too. That stage found no clearly lower state that is counted.", "Only the nearest neighbours are listed, so longer bonds may be left out.", "Every value leaves out spin–orbit coupling, which in r²SCAN hardly changes the host's gap.", "The host was relaxed with its symmetry kept. On a coarser k-mesh that both codes took, VASP's gap with the supercell's PAW files differs from our DFT code's in HSE06 by +0.000 eV (+0.0%), and in DD-RSH-CAM by −0.006 eV (−0.1%).", "DD-RSH-CAM's share of exact exchange comes from the electronic permittivity in r²SCAN, and wasn't made self-consistent. Fitted to the screening in the random-phase approximation on r²SCAN's bands, its inverse range is 1.55 Å⁻¹.", "The search can still miss a lower structure. In 91 settled defects of a random sample, twelve further random starting structures at each charge that they held lowered the least energy at some Fermi level by over 0.1 eV in 11, in r²SCAN's first supercell. The median of those falls was 0.4 eV (17% of the gap), and the largest 1.9 eV. Counting unstable charges too, 27 of 424 states fell by over 0.1 eV. This record's values include no such further random structures.", "To scale any error here, 0.1 eV is 1% of this crystal's gap in HSE06. The tests and other runs of ours that the methods' notes cite mostly used earlier builds of the programs."], "on r²SCAN": ["Aligned by the mean electrostatic potential, HSE06's valence-band top lies 0.89 eV below r²SCAN's, and its conduction-band bottom 0.10 eV above r²SCAN's, whose gap is 8.57 eV with the supercell's settings. Unless it is said below, a deep level stays put while those edges move, so its depth changes by that edge's shift.", "With r²SCAN, VASP also relaxed the states that are stable or nearly so in a larger supercell, of 224 atoms whose images lie 12.5 Å apart, and corrected them likewise. That changed their energies by −0.08 eV at +1, −0.06 eV at 0 and −0.13 eV at −1. The results include those changes, while the structures and the relaxation that follows a capture are the first cell's. Any other charge takes the change of the nearest one that was repeated. Counting from the valence-band top, the first cell alone gave (+1/0) at 8.44 eV; (0/−1) at 8.55 eV.", "At a charge of +1, it has 4 Be at 1.98 to 2.02 Å, where O had 4 Be at 1.64 Å.", "At a charge of 0 the defect can capture a hole from the valence-band top, which frees 8.46 eV. The atoms then move, by 1.6 amu^½ Å in mass-weighted distance, and give 2.57 eV to phonons, so the emission peaks at 5.88 eV. Of that relaxation, 0.38 eV is the correction for the cell's size, mostly for the ions' polarisation beyond it. The motion and its forces are only those within the cell. By the forces that set off that motion, the phonons' mean energy is 103 meV, and so the Huang–Rhys factor is 25. That makes the band 1.22 eV wide at half its height in the cold, and 1.24 eV at 300 K. The two states' parabolas cross 3.4 eV up, which is the classical barrier to capture without light. Any error in HSE06's gap passes into these energies. Stiff modes rule the phonons' mean energy, so the Huang–Rhys factor is a lower bound. The hole is taken from its band's edge, though by this method it first traps itself in this crystal, by 0.62 eV, which would lower the zero-phonon line by as much. In our tests of an earlier version of this method in GaN, emission peaks were 0.15 to 0.9 eV too low, or 4 to 26% of its gap.", "Cl₂ and O₂ are taken as no richer than at 1000 K and 1 bar, and all else is at 0 K. With the Fermi level less than 1.99 eV above the valence-band top its energy is below zero, so it would form until it had pushed the Fermi level back.", "The supercell's shape and volume were held, and the strain around this Cl reaches its images, so the formation energies may be too high or too low.", "The charge 0 is stable by only 0.01 eV, which is within this method's error, so it may not be stable at all. HSE06 often makes so wide a gap too narrow, by a few tenths of an eV or, in the widest, by over 2 eV, so levels may lie further from one edge or both than is given, and one just inside the true gap may be missed. The edges' error also passes into the formation energies of charged states, and of those with a shallow or localised carrier.", "The chemical potentials rest on energies at 0 K in r²SCAN, by our DFT code, of the elements, the host and any competing phases, each relaxed within its symmetry and searched for lower magnetic states in small cells. Those phases were picked from lists of known and predicted crystals by earlier calculations and learned potentials' estimates, so one may have been missed. Unmeasured cells that seem to be only the host with a little of the guest weren't counted.", "Between the charges +1 and 0 this Cl's Bader charge changes by only 0.01 e, so the carriers that make that difference probably lie mostly on the host's atoms.", "Between the charges 0 and −1 this Cl's Bader charge changes by only 0.01 e, so the carriers that make that difference probably lie mostly on the host's atoms."], "on HSE06": ["Our DFT code then relaxed the perfect cell and three of the defect's structures in HSE06, on the same lattice. The perfect cell's atoms hardly moved. The valence-band top and the gap of 9.56 eV are HSE06's by our DFT code for the crystal's own cell, whose atoms were relaxed likewise, but on a k-mesh and with its symmetry kept. That hardly changed the gap.", "At each structure's end our DFT code searched for a lower electronic state, with the net spin free. The atoms were held in that search, so it can miss a state that is lower only once they have moved. For the states that count it found none more than 0.03 eV lower.", "With r²SCAN, VASP also relaxed the states that are stable or nearly so in a larger supercell, of 224 atoms whose images lie 12.5 Å apart, and corrected them likewise. That changed their energies by −0.08 eV at +1, −0.06 eV at 0 and −0.13 eV at −1. HSE06 wasn't run in that cell, and its energies at those charges are given the same changes. Any other charge takes the change of the nearest one that was repeated.", "As the Fermi level rises through the gap, the defect's charge goes from +1 to −1. (+1/−1) lies 8.28 eV above the valence-band top and 1.28 eV below the conduction-band bottom. It takes more than one electron at once (negative U), and there the charge 0 lies 0.11 eV higher.", "Counting from the valence-band top, the study from r²SCAN's energies, in the same gap, has (+1/0) at 8.46 eV; (0/−1) at 8.48 eV.", "At a charge of +1, it has 4 Be at 1.98 to 2.02 Å, where O had 4 Be at 1.64 Å.", "The defect's own relaxation in HSE06 gained 0.00 eV at +1, 0.01 eV at 0 and 0.02 eV at −1.", "The following capture's numbers are only for information, and aren't settled, since one of its two states isn't counted as stable. At a charge of −1 the defect can capture a hole from the valence-band top, which frees 8.17 eV. The atoms then move, by 1.4 amu^½ Å in mass-weighted distance, and give 2.01 eV to phonons, so the emission peaks at 6.16 eV. Of that relaxation, 0.39 eV is the correction for the cell's size, mostly for the ions' polarisation beyond it. The motion and its forces are only those within the cell. By the forces that set off that motion, the phonons' mean energy is 112 meV, and so the Huang–Rhys factor is 18. That makes the band 1.11 eV wide at half its height in the cold, and 1.13 eV at 300 K. The two states' parabolas cross 4.7 eV up, which is the classical barrier to capture without light. Any error in HSE06's gap passes into these energies. This capture is at the level (0/−1), 8.17 eV above the valence-band top and 1.40 eV below the conduction-band bottom. That isn't among the levels above, since the state at a charge of 0 misses being stable by 0.11 eV where it comes nearest.", "HSE06 often makes so wide a gap too narrow, by a few tenths of an eV or, in the widest, by over 2 eV, so levels may lie further from one edge or both than is given, and one just inside the true gap may be missed."], "on DD-RSH-CAM": ["Our DFT code then relaxed the perfect cell and three of the defect's structures in DD-RSH-CAM, on the same lattice. The perfect cell's atoms hardly moved. The valence-band top and the gap of 11.66 eV are DD-RSH-CAM's by our DFT code for the crystal's own cell, whose atoms were relaxed likewise, but on a k-mesh and with its symmetry kept. That narrowed the gap by 0.01 eV. DD-RSH-CAM's share of exact exchange falls from 100% at short range to 34% at long range, which is the inverse of the crystal's electronic permittivity, and is half way between at 0.3 Å.", "At each structure's end our DFT code searched for a lower electronic state, with the net spin free. The atoms were held in that search, so it can miss a state that is lower only once they have moved. For the states that count it found none more than 0.03 eV lower.", "With r²SCAN, VASP also relaxed the states that are stable or nearly so in a larger supercell, of 224 atoms whose images lie 12.5 Å apart, and corrected them likewise. That changed their energies by −0.08 eV at +1, −0.06 eV at 0 and −0.13 eV at −1. DD-RSH-CAM wasn't run in that cell, and its energies at those charges are given the same changes. Any other charge takes the change of the nearest one that was repeated.", "As the Fermi level rises through the gap, the defect's charge goes from +1 to −1. (+1/−1) lies 9.80 eV above the valence-band top and 1.86 eV below the conduction-band bottom. It takes more than one electron at once (negative U), and there the charge 0 lies 0.13 eV higher.", "Counting from the valence-band top, the study from r²SCAN's energies, in HSE06's gap of 9.6 eV, has (+1/0) at 8.46 eV; (0/−1) at 8.48 eV. That puts (+1/0) 1.11 eV and (0/−1) 1.09 eV below HSE06's conduction-band bottom.", "At a charge of +1, it has 4 Be at 1.99 to 2.05 Å, where O had 4 Be at 1.64 Å.", "The defect's own relaxation in DD-RSH-CAM gained 0.01 eV at +1, 0.01 eV at 0 and 0.04 eV at −1.", "The following capture's numbers are only for information, and aren't settled, since one of its two states isn't counted as stable. At a charge of −1 the defect can capture a hole from the valence-band top, which frees 9.67 eV. The atoms then move, by 1.5 amu^½ Å in mass-weighted distance, and give 2.11 eV to phonons, so the emission peaks at 7.56 eV. Of that relaxation, 0.39 eV is the correction for the cell's size, mostly for the ions' polarisation beyond it. The motion and its forces are only those within the cell. By the forces that set off that motion, the phonons' mean energy is 114 meV, and so the Huang–Rhys factor is 18. That makes the band 1.16 eV wide at half its height in the cold, and 1.17 eV at 300 K. The two states' parabolas cross 6.8 eV up, which is the classical barrier to capture without light. Any error in DD-RSH-CAM's gap passes into these energies. This capture is at the level (0/−1), 9.67 eV above the valence-band top and 1.99 eV below the conduction-band bottom. That isn't among the levels above, since the state at a charge of 0 misses being stable by 0.13 eV where it comes nearest. In that state, with one unpaired electron and 45% of the atoms' spin on three Be, it has 4 Be at 1.97 to 2.20 Å, where O had 4 Be at 1.64 Å.", "In our tests on oxides of Zn, Cd or main-group metals, DD-RSH-CAM's gap was usually wider than the measured one, in nine of them by 0.7 eV on average. So this gap may be too wide, and levels may lie nearer one edge or both than is given."]}, "run_times": ["HSE06 single point, with a search for lower states, in our DFT code, 2 runs (104 atoms): 123 to 181 s each on 8 vCPUs (AMD EPYC, Intel Xeon).", "HSE06 relaxation, with a search for lower states, in our DFT code, 4 runs (104 atoms): 61 to 675 s each on 8 vCPUs (AMD EPYC, Intel Xeon).", "HSE06 band edges of the host in our DFT code, 2 runs (4 atoms): 5 to 6 s each on 16 vCPUs (AMD EPYC).", "HSE06 relaxation of the host's own cell in our DFT code (4 atoms): 7 s on 8 vCPUs (AMD EPYC).", "DD-RSH-CAM single point, with a search for lower states, in our DFT code, 2 runs (104 atoms): 230 to 249 s each on 8 vCPUs (AMD EPYC, Intel Xeon).", "DD-RSH-CAM relaxation, with a search for lower states, in our DFT code, 4 runs (104 atoms): 119 to 2,509 s each on 8 vCPUs (AMD EPYC, Intel Xeon).", "DD-RSH-CAM band edges of the host in our DFT code (4 atoms): 6 s on 16 vCPUs (AMD EPYC).", "DD-RSH-CAM relaxation of the host's own cell in our DFT code (4 atoms): 14 s on 8 vCPUs (AMD EPYC).", "DD-RSH-CAM band edges of the host in our DFT code (4 atoms): 28 s on 8 vCPUs (Intel Xeon).", "HSE06 single point of a reference in our DFT code, 2 runs (2 atoms): 6 to 10 s each on 8 vCPUs (AMD EPYC).", "r²SCAN single point, with a search for lower states, in our DFT code, 4 runs (104 atoms): 43 to 103 s each on 8 vCPUs (AMD EPYC, Intel Xeon).", "r²SCAN single point of a reference in our DFT code, 2 runs (2 atoms): 4 to 9 s each on 8 vCPUs (AMD EPYC).", "G₀W₀ of the host in our DFT code (4 atoms): 12 s on 16 vCPUs (Intel Xeon).", "G₀W₀ of a doped supercell in our DFT code (104 atoms): 68 s on 16 vCPUs (Intel Xeon)."]}